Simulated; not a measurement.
{"formula": "Y3Ir2Ge3", "space_group": "Cmcm", "property": "plasma frequency and Fermi velocity", "method": {"name": "r²SCAN", "program": "The DFT code and BoltzTraP2 26.3.1", "known_error": "In our tests on 28 metals, its plasma frequencies missed the measured ones by 13% in the median and were mostly too high, most of all in the magnets Fe and FeSn, at 1.7 and 2.6 times the measured."}, "notes": ["BoltzTraP2 interpolated the bands from 303 irreducible k-points. The sums over the Fermi surface are at 300 K, without spin–orbit coupling. The plasma frequency is Drude's, unscreened. All electrons are taken to have one mean free path λ, which isn't calculated. Correlations that make electrons heavier are left out."], "structure": {"cell": {"a": 4.296, "b": 10.48, "c": 14.302}, "sites": [["Y", "4c", 0, 0.1409, 0.25], ["Y", "8f", 0, 0.415, 0.1099], ["Ir", "8f", 0, 0.2998, 0.6019], ["Ge", "4c", 0, 0.8411, 0.25], ["Ge", "8f", 0, 0.1254, 0.0355]], "relaxed_in": "r²SCAN", "starting_structure": "a calculated one from the Materials Cloud three-dimensional crystals database, as copied in the data set Massive Atomic Diversity"}, "values": {"plasma_frequency_eV": 3.0, "rms_fermi_velocity_1e5_m_per_s": 4.37, "resistivity_times_mean_free_path_1e-16_ohm_m2": 25.7, "lowest_plasma_frequency_eV": 2.35, "highest_plasma_frequency_eV": 3.97, "resistivity_times_mean_free_path_along_best_axis_1e-16_ohm_m2": 16.8, "resistivity_times_mean_free_path_along_worst_axis_1e-16_ohm_m2": 35.9}, "ground_state": {"method": "r²SCAN", "program": "dft", "energy_above_hull_meV_per_atom": 0, "magnetic_order": "none"}, "notes_on_the_results": {"notes": ["The plasma frequency is 3.97 eV along a, 2.38 along b and 2.35 along c, with a root mean square of 3.00.", "The resistivity times λ is 16.8 × 10⁻¹⁶ Ω m² along a, 34.2 along b and 35.9 along c, with a harmonic mean of 25.7."]}, "run_times": {"this_property": ["r²SCAN single point with band energies, 5 runs (16 atoms, 180 k-points): from 15 s (bands at 60 k-points) to 35 s (bands at 320 k-points) on 16 vCPUs (AMD EPYC), summing to 2.1 min.", "BoltzTraP2, band interpolation and Boltzmann transport, 3 runs (16 atoms, 8 bands): from 2 s (60 irreducible k-points) to 3 s (303 irreducible k-points) on 4 vCPUs (AMD EPYC), summing to 8 s.", "Together these used 34 vCPU-minutes."]}}